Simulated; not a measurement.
{"formula": "Ti6CrRu5", "space_group": "Immm", "property": "magnetic ordering temperature, exchange couplings and magnons", "method": {"name": "r²SCAN linear response, with a classical Monte Carlo", "program": "The DFT code and UppASD 6.0.2"}, "notes": ["The spins are turned slightly, with all the electrons free to relax, and the energy is mapped on E = −Σ J e·e over pairs of unit vectors, so a positive J favours parallel spins.", "The Curie–Weiss temperature is much rougher than an ordering temperature, and can have the wrong sign where couplings compete.", "A coupling's neighbours are the number of such pairs that an atom of its first site has, on average.", "An element's sites are numbered as they come in the structure.", "The remaining notes are on the crystal's structure and ground state.", "r²SCAN puts the magnetic metals Cr, Fe and Co too low in energy beside many of their compounds, so one that has been made can seem unstable, most of all where that element is among its competing phases.", "r²SCAN can give a metal moments that are too large, or that the real one lacks, and can choose the wrong order."], "caution": "Some of these results are doubtful; see the notes after them.", "structure": {"cell": {"a": 4.341, "b": 6.125, "c": 13.004}, "sites": [["Ti", "4g", 0, 0.2501, 0], ["Ti", "8l", 0, 0.2498, 0.333], ["Cr", "2b", 0, 0.5, 0.5], ["Ru", "2c", 0.5, 0.5, 0], ["Ru", "4i", 0, 0, 0.1652], ["Ru", "4j", 0.5, 0, 0.333]], "relaxed_in": "r²SCAN", "starting_structure": "a calculated one from the Alexandria database"}, "values": {"curie_temperature_K": 286, "mean_field_temperature_K": 359, "curie_weiss_temperature_K": 359, "model_keeps_the_order": true, "magnon_bandwidth_meV": 191, "spin_wave_stiffness_meV_Å2": 936, "exchange_stiffness_pJ_per_m": 2.8, "mean_spins_with_what_they_induce_μB": {"Cr": 1.29}, "chief_couplings": [{"pair": "Cr–Cr", "distance_Å": 4.34, "neighbours": 2, "J_meV": 15.2}, {"pair": "Cr–Cr", "distance_Å": 6.13, "neighbours": 2, "J_meV": 6.1}, {"pair": "Cr–Cr", "distance_Å": 7.51, "neighbours": 8, "J_meV": 4.3}, {"pair": "Cr–Cr", "distance_Å": 7.51, "neighbours": 4, "J_meV": 3.0}, {"pair": "Cr–Cr", "distance_Å": 8.68, "neighbours": 2, "J_meV": 1.5}, {"pair": "Cr–Cr", "distance_Å": 9.7, "neighbours": 8, "J_meV": 0.31}, {"pair": "Cr–Cr", "distance_Å": 10.63, "neighbours": 4, "J_meV": 0.7}]}, "ground_state": {"method": "r²SCAN", "program": "dft", "energy_above_hull_meV_per_atom": 22, "magnetic_order": "ferromagnetic"}, "notes_on_the_results": {"notes": ["In this calculation it is a metal. The moments on Ti1 (0.17 μB) and Ti2 (0.14 μB) count as induced, and not as spins. Induced moments are by Hirshfeld's partitioning.", "All of one atom's couplings add up to: Cr +92.9 meV. The model fades them out between 12 and 24 Å, and each sum is of the faded ones, though the chief couplings are given whole.", "In the model this order is stable against every small turn, so no spiral, canting or other order lies lower.", "The magnons are from linear spin-wave theory without anisotropy. The higher magnons would be broadened by the electrons' spin flips.", "The response is on a k-mesh of 576 points, with a smearing of 0.1 eV.", "A metal's distant couplings converge slowly. In our test on 142 metals of up to 16 atoms, by the force theorem, a k-mesh 1.5 times as fine, with the couplings faded out by 36 Å, changed the mean-field temperature by a median 1%. It changed those stiffnesses and magnon speeds that we would give as values by a median 3%, and one in ten by over 14%, and it reversed the order's stability against small turns in 9 of the metals."]}, "run_times": {"this_property": ["r²SCAN single point (12 atoms, 72 k-points, spin-polarised, light settings): 16 s on 4 vCPUs (AMD EPYC).", "r²SCAN single point with exchange couplings (12 atoms, 576 k-points, spin-polarised): 3.7 min on 8 vCPUs (Intel Xeon).", "UppASD, classical Heisenberg Monte Carlo temperature scan with the model's ground state and spin waves (1 spin and 163 couplings per cell, supercells of some thousands of spins): 2.9 min on 2 vCPUs (AMD EPYC).", "Together these used 37 vCPU-minutes."]}}